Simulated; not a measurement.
{"property": "segregation of a dopant, solute or vacancy to a planar fault", "host": "Rh", "host_structure": "fcc", "fault": "intrinsic stacking fault on (1 1 1)", "guest": "Li on a site of Rh", "series": ["Guests on sites of Rh at the intrinsic stacking fault on (1 1 1) in fcc Rh"], "definition": "A segregation energy is that of the cell with the guest at a site, less that with it at the reference, 12.1 Å from the fault's middle. A negative one means that the fault binds the guest.", "method": "r²SCAN, with plane waves and PAW, in a fixed periodic cell of 132 sites, in which the faults lie 24 Å apart and the guest 9.3 Å from its images. The learned potential PET-MAD, which knows no charge, relaxed 15 starts, with the guest or its neighbours pushed off each site. r²SCAN relaxed every atom, from each ideal site, keeping each start's symmetry. The plane waves faded out smoothly about a cutoff of 450 eV, with Gaussian smearing of 0.2 eV, and energies are taken to zero width. It was relaxed on 4×4×1 k-points, and its energy is on 7×7×2. The DFT code's search for lower electronic states ran on each final structure, on the coarser mesh, and included magnetic ones. PBEsol and RPBE repeated the main sites as single points on r²SCAN's structures, at 360 and 360 eV. The structures were scaled by 0.995 for PBEsol and 1.014 for RPBE, which brings the pure host to that functional's own volume. There is no spin–orbit coupling, and no vibration or temperature. Neighbours are listed out to 3.28 Å, or to 1.22 times the nearest one's distance if that is more.", "known_errors": "No segregation energy has been checked directly. The changes that they imply in an intrinsic fault's energy missed their check against four measured alloys of Cu and Ag, with 5 to 10% of solute: all fell, as measured, but the median error was 75% (8 mJ/m²), and the three of Cu fell too far. Wider or longer cells, or denser k-meshes, moved the energies of ten substitutional solutes in nonmagnetic elemental metals by 0.005 eV (5%) on average, and at most by 0.02. Larger cells weren't tried in compounds. A search with three times the starts and no symmetry changed one of 13 cases drawn at random, none of them an interstitial, by over 0.01 eV. That was Ni in TiN, by 0.06, which can leave its site in several directions. A metal's expansion is an estimate, corrected by the finer mesh's stress and a guessed stiffness, and can differ by 0.05 Å from its relaxed structure's.", "segregation_energy_on_the_site_nearest_the_fault's_middle_eV": {"r2SCAN": -0.235, "PBEsol": -0.231, "RPBE": -0.203}, "agreement": "The methods agree on the sign. They span 0.032, or 14% of their mean size.", "sites": [{"height_ang": -1.11, "segregation_energy_eV": {"r2SCAN": -0.235, "PBEsol": -0.231, "RPBE": -0.203}, "r2SCAN": {"without_the_guest": {"stacking": "hexagonal", "neighbours_ang": "9 Rh at 2.687, 3 Rh at 2.702", "bader_charge_e": -0.01}, "neighbours_ang": "3 Rh at 2.668, 9 Rh at 2.674", "move_off_the_site_ang": 0.01, "bader_charge_e": 0.85, "segregation_on_the_coarser_mesh_eV": -0.307}}, {"height_ang": -3.3, "segregation_energy_eV": {"r2SCAN": -0.106, "PBEsol": -0.084, "RPBE": -0.079}, "r2SCAN": {"without_the_guest": {"stacking": "cubic", "neighbours_ang": "6 Rh at 2.684, 6 Rh at 2.688", "bader_charge_e": 0.01}, "neighbours_ang": "9 Rh at 2.665, 3 Rh at 2.677", "move_off_the_site_ang": 0.0, "bader_charge_e": 0.85, "segregation_on_the_coarser_mesh_eV": -0.146}}, {"height_ang": -5.49, "segregation_energy_eV": {"r2SCAN": 0.015}, "r2SCAN": {"without_the_guest": {"stacking": "cubic", "neighbours_ang": "3 Rh at 2.683, 9 Rh at 2.688", "bader_charge_e": 0.0}, "neighbours_ang": "6 Rh at 2.670, 6 Rh at 2.676", "move_off_the_site_ang": 0.0, "bader_charge_e": 0.85, "segregation_on_the_coarser_mesh_eV": 0.002}}, {"height_ang": -9.88, "segregation_energy_eV": {"r2SCAN": -0.002}, "r2SCAN": {"without_the_guest": {"stacking": "cubic", "neighbours_ang": "12 Rh at 2.688", "bader_charge_e": 0.0}, "neighbours_ang": "6 Rh at 2.669, 6 Rh at 2.678", "move_off_the_site_ang": 0.0, "bader_charge_e": 0.85, "segregation_on_the_coarser_mesh_eV": -0.023}}, {"height_ang": 12.07, "role": "the reference", "stands_at_eV": 0.0, "r2SCAN": {"without_the_guest": {"stacking": "cubic", "neighbours_ang": "12 Rh at 2.688", "bader_charge_e": 0.0}, "neighbours_ang": "6 Rh at 2.670, 6 Rh at 2.676", "move_off_the_site_ang": 0.0, "bader_charge_e": 0.85}}], "change_in_the_fault's_energy_for_each_percent_of_those_sites_mJ_per_m2": {"about": "It's an estimate for dilute guests spread at random, with no segregation. One part sums the energies on the 6 atomic planes of Rh nearest the fault, and is uncertain by about 0.8, from the reference alone. The other is from the fault's own stress, as each per cent changes the lattice by −0.047%, taken as alike along all axes.", "r2SCAN": -15.9, "its_parts": {"from_the_sites": -16.7, "from_the_lattice": 0.7}}, "relaxation_volume_at_the_reference_from_the_cell's_pressure_r2SCAN_ang3": -2.0, "clean_fault_r2SCAN": {"energy_mJ_per_m2": 248, "expansion_along_the_normal_ang": 0.0, "volume_for_each_site_ang3": 13.73}, "perfect_crystal_r2SCAN": {"space_group": "Fm-3m (225)", "unstrained_cell_to_which_the_indices_refer": {"a_ang": 3.801, "b_ang": 3.801, "c_ang": 3.801, "alpha": 90.0, "beta": 90.0, "gamma": 90.0}, "bulk_modulus_at_fixed_shape_and_sites_GPa": 281}, "structures_r2SCAN": {"about": "The atoms are those nearest the guest, in Å from it, with z along the fault's normal.", "cell_ang": [[8.063, -4.655, 0.0], [0.0, 9.311, 0.0], [0.0, 0.0, 24.144]], "at_a_height_of_-1.11_ang": ["Li 0.000 0.000 0.000", "Rh 1.339 0.773 2.175", "Rh 0.000 -1.546 2.175", "Rh -1.339 0.773 2.175", "Rh 1.334 2.317 -0.011", "Rh 2.674 -0.003 -0.011", "Rh -1.340 -2.314 -0.011", "Rh 1.340 -2.314 -0.011", "Rh -2.674 -0.003 -0.011", "Rh -1.334 2.317 -0.011", "Rh 1.335 0.771 -2.186", "Rh 0.000 -1.541 -2.186", "Rh -1.335 0.771 -2.186", "Rh -2.674 -1.544 -2.191", "Rh 2.674 -1.544 -2.191", "Rh 0.000 3.088 -2.191", "Rh -2.682 -1.548 2.185", "Rh 2.682 -1.548 2.185", "Rh 0.000 3.097 2.185", "Rh 0.000 0.000 4.356", "Rh 2.686 3.099 2.191", "Rh 4.027 0.777 2.191", "Rh -1.341 -3.876 2.191", "Rh 1.341 -3.876 2.191", "Rh -4.027 0.777 2.191", "Rh -2.686 3.099 2.191", "Rh 2.687 3.099 -2.194", "Rh 4.027 0.778 -2.194", "Rh -1.340 -3.876 -2.194", "Rh 1.340 -3.876 -2.194"], "at_the_reference": ["Li 0.000 0.000 0.000", "Rh 1.335 2.312 0.000", "Rh 2.670 0.000 0.000", "Rh -1.335 -2.312 0.000", "Rh 1.335 -2.312 0.000", "Rh -2.670 0.000 0.000", "Rh -1.335 2.312 0.000", "Rh 1.337 0.772 -2.187", "Rh -1.337 -0.772 2.187", "Rh 1.337 -0.772 2.187", "Rh 0.000 -1.543 -2.187", "Rh 0.000 1.543 2.187", "Rh -1.337 0.772 -2.187", "Rh 2.677 1.545 2.182", "Rh -2.677 -1.545 -2.182", "Rh 0.000 -3.091 2.182", "Rh 2.677 -1.545 -2.182", "Rh -2.677 1.545 2.182", "Rh 0.000 3.091 -2.182", "Rh 1.342 0.775 4.385", "Rh -1.342 -0.775 -4.385", "Rh 0.000 -1.550 4.385", "Rh 1.342 -0.775 -4.385", "Rh -1.342 0.775 4.385", "Rh 0.000 1.550 -4.385", "Rh -4.030 -0.779 2.190", "Rh 2.690 3.100 -2.190", "Rh -2.690 -3.100 2.190", "Rh 4.030 0.779 -2.190", "Rh -1.340 -3.879 -2.190"]}, "run_times": ["r²SCAN relaxation of the perfect crystal, in the DFT code (1 atoms): 13 s on 8 vCPUs (AMD EPYC).", "r²SCAN relaxation of a fault, with single points of it and of the perfect crystal, in the DFT code (11 atoms): 267 s on 16 vCPUs (AMD EPYC).", "a search of a guest's sites and forms on the learned potential PET-MAD (132 atoms): 73 s on 16 vCPUs (AMD EPYC).", "r²SCAN runs of the wide cell without a guest, in the DFT code, 2 runs (132 atoms): 116 to 260 s each on 16 vCPUs (AMD EPYC).", "r²SCAN relaxation and single point of a guest at one site, in the DFT code, 5 runs (132 atoms): 1,024 to 2,449 s each on 16 vCPUs (AMD EPYC, Intel Xeon).", "PBEsol search for the perfect crystal's volume, in the DFT code (1 atoms): 7 s on 8 vCPUs (AMD EPYC).", "PBEsol single points on r²SCAN's structures, in the DFT code, 3 runs (132 atoms): 402 to 917 s each on 16 vCPUs (AMD EPYC).", "RPBE search for the perfect crystal's volume, in the DFT code (1 atoms): 8 s on 8 vCPUs (AMD EPYC).", "RPBE single points on r²SCAN's structures, in the DFT code, 3 runs (132 atoms): 411 to 913 s each on 16 vCPUs (AMD EPYC)."]}